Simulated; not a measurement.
{"formula": "CsZr2(PO4)3", "space_group": "R-3c", "property": "band gap", "method": {"name": "HSE06, without phonons or spin–orbit coupling, but for the values that name the coupling", "program": "dft"}, "notes": ["HSE06's band edges were sought on its k-mesh, at points where the ground state's bands lie at or near their edges, and where its own levels pointed to a narrower gap. So a place that symmetry doesn't fix is usually taken from those bands, and is only rough.", "Coordinates of k are in the reciprocal axes of the conventional cell."], "structure": {"cell": {"a": 8.619, "c": 25.093}, "sites": [["Cs", "6b", 0, 0, 0], ["Zr", "12c", 0, 0, 0.1531], ["P", "18e", 0.2823, 0, 0.25], ["O", "36f", 0.0262, 0.2051, 0.8965], ["O", "36f", 0.0674, 0.2177, 0.2032]], "relaxed_in": "r²SCAN", "starting_structure": "a measured one from the Crystallography Open Database"}, "values": {"band_gap_eV": 6.37, "gap_type": "indirect, but nearly direct", "valence_top_at": "Γ", "conduction_bottom_at": "near k = (0, 0, 0.7)", "least_direct_gap_eV": 6.39, "least_direct_gap_at": "near k = (0, 0, 0.61)", "band_gap_with_spin_orbit_eV": 6.36}, "ground_state": {"method": "r²SCAN", "program": "dft", "energy_above_hull_meV_per_atom": 0, "band_gap_eV": 5.19, "magnetic_order": "none"}, "notes_on_the_results": {"notes": ["At their nearest, the two edges' k-points lie 0.18 Å⁻¹ apart.", "The gap with spin–orbit coupling is HSE06's, less the 0.01 eV that the coupling takes from the gap in r²SCAN on this structure."], "on_the_method": {"known_error": "In our tests on 19 crystals other than halides to which it gave over 6 eV, HSE06 missed the measured gap, mostly an edge of absorption, by 0.65 eV on average, and was usually too narrow."}}, "run_times": {"this_property": ["HSE06 single point with band energies (36 atoms, 16 k-points, bands at 6 k-points): 56 s on 16 vCPUs (AMD EPYC).", "r²SCAN+SOC single point with band energies (36 atoms, 25 k-points, with a search for the band edges over many further k-points): 28 s on 16 vCPUs (AMD EPYC).", "Together these used 22 vCPU-minutes.", "Of these, the runs added for a study of the band edges with spin–orbit coupling (methods run: r²SCAN+SOC) used 7.5 vCPU-minutes.", "A calculation may also rest on runs that weren't added for it."]}}